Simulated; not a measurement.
{"series": "RuO3*, on the clean faces of conductors", "what_changes": "the face", "about": "These values are gathered from the members' own records, and the series may have further members that aren't given here. A pair of members is compared in the methods that have both. The methods disagree on it if two put it in opposite orders, each by more than any stated margin, and it's otherwise too close to tell if one is within that margin. Signs are counted likewise. A percentage is null where the mean size is within the margin. Agreement between methods doesn't show that they're right.", "quantities": [{"quantity": "the energy of RuO3(g) → RuO3*, in eV", "methods_and_checks": ["Plane-wave PAW DFT. rev-vdW-DF2 made the structures and vibrations, from starts that learned potentials proposed, and r²SCAN+rVV10, optB88-vdW and RPBE are single points on those structures. optB88-vdW is close kin to rev-vdW-DF2, so their agreement shows little, and RPBE has no dispersion, so it binds large fragments too weakly. A star marks what is adsorbed. Each fragment is alone in its cell on a clean face, where a film that grows is crowded and rough. Energies are electronic, with no zero-point energy unless they say so. Against 9 binding energies of H, O and small molecules on Ru, Rh and Ir, derived from measurements, the mean absolute error was 0.33 eV (29% of the mean size) in rev-vdW-DF2, 0.49 (43%) in r²SCAN+rVV10, 0.33 (29%) in optB88-vdW and 0.29 (25%) in RPBE. In rev-vdW-DF2, all of them were too strong. RPBE's error is mostly that of NH₃ and two alkanes, which it binds too weakly or not at all. In rev-vdW-DF2, 7 differences between them of over 0.2 eV (0.61 on average) were 25% off, and 100% had the right sign. So rev-vdW-DF2 missed our pass mark (0.2 eV and 25%, with differences under 50% off and 85% right in sign). Trends between faces are barely tested. No measured case had a halogen, a precursor or a large ligand, or was on Mo or a compound. In all 26 whole reactions that were checked against tabulated enthalpies (of metal halides, carbonyls and RuO₄), all four methods put the way from the gaseous precursor to the film too far uphill, by a mean 1.6 to 1.9 eV a molecule (47% to 57% of the mean size). Their spread doesn't show this error, and how it's shared among the steps is unknown."], "members": [{"member": "Ru(0001)", "rev-vdW-DF2": -4.93, "r²SCAN+rVV10": -5.59, "optB88-vdW": -4.88, "RPBE": -3.56}, {"member": "Ru(10-11)", "rev-vdW-DF2": -5.67, "r²SCAN+rVV10": -6.41, "optB88-vdW": -5.57, "RPBE": -3.97}, {"member": "Ru(10-15)", "rev-vdW-DF2": -6.37, "r²SCAN+rVV10": -7.02, "optB88-vdW": -6.3, "RPBE": -4.82}, {"member": "RuAl(100)", "rev-vdW-DF2": -6.58, "r²SCAN+rVV10": -6.9, "optB88-vdW": -6.79, "RPBE": -5.32}, {"member": "RuAl(110)", "note": "In DFT 1 of its 5 starts didn't stay whole, and the lowest of those became RuO2* + O*, so this minimum may be a high and short-lived one, whose energy is no guide to how strongly the face binds it.", "rev-vdW-DF2": -5.36, "r²SCAN+rVV10": -5.89, "optB88-vdW": -5.44, "RPBE": -3.9}], "agreement": {"margin": 0.05, "all methods but RPBE": {"on_each_member's_sign": {"agree": 5, "disagree": 0}, "on_each_pair's_order": {"agree": 9, "disagree": 1}}, "all methods": {"on_each_member's_sign": {"agree": 5, "disagree": 0}, "on_each_pair's_order": {"agree": 9, "disagree": 1}}, "r²SCAN+rVV10 against rev-vdW-DF2": {"on_each_member's_sign": {"agree": 5, "disagree": 0}, "on_each_pair's_order": {"agree": 9, "disagree": 1}, "mean_difference": -0.58, "mean_absolute_difference_as_percent_of_the_mean_size": 10.0, "mean_absolute_difference_in_changes_between_members_as_percent_of_their_mean_size": 22.5}, "optB88-vdW against rev-vdW-DF2": {"on_each_member's_sign": {"agree": 5, "disagree": 0}, "on_each_pair's_order": {"agree": 10, "disagree": 0}, "mean_difference": -0.014, "mean_absolute_difference_as_percent_of_the_mean_size": 1.8, "mean_absolute_difference_in_changes_between_members_as_percent_of_their_mean_size": 17.9}, "RPBE against rev-vdW-DF2": {"on_each_member's_sign": {"agree": 5, "disagree": 0}, "on_each_pair's_order": {"agree": 10, "disagree": 0}, "mean_difference": 1.47, "mean_absolute_difference_as_percent_of_the_mean_size": 25.4, "mean_absolute_difference_in_changes_between_members_as_percent_of_their_mean_size": 24.6}}}]}